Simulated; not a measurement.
{"formula": "Cs2PuI6", "space_group": "Fm-3m", "property": "magnetic ground state among collinear orders", "method": {"name": "r²SCAN+rVV10", "program": "dft", "known_error": "On compounds of Ce, Yb and the actinides in our tests, it told rightly whether a magnet has a net moment or is an antiferromagnet in 29 of 41, and gave moments to 30 of 43 that have no magnetic order."}, "notes": ["The moments are spins alone, and a site's is that within a sphere whose radius is about 0.4 of its atom's shortest bond.", "The values with spin–orbit coupling rest on a further run, with no atom moved and the spins started along c. All the others leave it out. A small change in an actinide's spin doesn't show that the coupling matters little.", "A partly filled 5f shell has several states in r²SCAN, and a calculation can end in one that is up to 0.1 eV per atom above the lowest, with another gap and another ranking of the magnetic orders.", "The moments on plutonium are the spins alone, without the orbital moment, which opposes the spin and is usually as large or larger. The real moments on plutonium, and their order, may be quite different, or they may vanish.", "The fillings of the 5f orbitals in these states weren't compared, so some of the difference between them may not be a coupling of the spins.", "r²SCAN puts the filled 5f levels of plutonium too high and the empty ones too low, so the real gap may be much wider than r²SCAN's, as it was by 1.5 to 2 eV in our tests of three dioxides."], "caution": "Some of these results are doubtful; see the notes after them.", "structure": {"cell": {"a": 11.77}, "sites": [["Cs", "8c", 0.25, 0.25, 0.25], ["Pu", "4a", 0, 0, 0], ["I", "24e", 0.2533, 0, 0]], "relaxed_in": "r²SCAN+rVV10", "starting_structure": "a calculated one from the Alexandria database"}, "values": {"magnetic_order": "antiferromagnetic", "kind_of_order_is_decided_in_this_method": true, "net_moment_μB_per_formula_unit": 0.0, "site_moments_μB": {"Pu": [4.49, -4.49], "I": [0.08, -0.08]}, "with_spin_orbit": {"sizes_of_spin_moments_μB": {"Pu": 4.1}}, "without_it_on_the_same_k_points": {"sizes_of_spin_moments_μB": {"Pu": 4.49}}, "list_of_orders": [{"order": "the ground state's order (spins opposed in half of the Pu–Pu pairs at 8.32 Å)", "energy_meV_per_magnetic_atom": -42}, {"order": "spins opposed in 2/3 of the Pu–Pu pairs at 8.32 Å", "energy_meV_per_magnetic_atom": -15.0}, {"order": "parallel spins", "energy_meV_per_magnetic_atom": 0}]}, "ground_state": {"method": "r²SCAN+rVV10", "program": "dft", "energy_above_hull_meV_per_atom": 7}, "notes_on_the_results": {"notes": ["By their coarse meshes of k-points, the list's energies can be several meV off.", "The crystal lies 7 meV per atom above another structure of this formula, one built by analogy with a form of Cs₂PuCl₆, in space group P-3m1.", "Spins are opposed in half of the Pu–Pu pairs at 8.32 Å and in all at 11.77 Å. The spins form alternating (111) layers, 6.8 Å apart. With its spins parallel, the net moment is 4.00 μB per formula unit, which counts the spin outside the spheres too.", "This is the lowest state found from three collinear starts. The list's distances and energies, per Pu, are from rougher runs with fewer k-points, on the structure relaxed from parallel spins. With the two compared states relaxed and with the full k-points, this state lies 45 meV per Pu below parallel spins.", "In its magnetic order, a distortion strains the crystal by up to 0.8%, which is averaged out in the structure that is given.", "The ground state's band edges weren't searched for again with spin–orbit coupling, so its gap with that may be too wide."]}}